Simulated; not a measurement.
{"formula": "Ba3ZrTa4O15", "space_group": "P4/mbm", "property": "elastic stiffness", "method": {"name": "r²SCAN, from the stresses under small strains with the atoms relaxed, at 0 K", "program": "dft", "known_error": "In our tests of r²SCAN on semiconductors and insulators without moments, the bulk modulus was typically 6% from the measured one (167 crystals), and the shear modulus 4%, mostly too high (57)."}, "notes": ["The values leave out spin–orbit coupling.", "The remaining notes are on the crystal's structure and ground state.", "The gap in r²SCAN is typically 20 to 30% too narrow, by our tests."], "caution": "Some of these results are doubtful; see the notes after them.", "values": {"bulk_modulus_GPa": null, "shear_modulus_GPa": null, "young_modulus_GPa": null, "poisson_ratio": null, "elastically_stable": null, "elastic_constants_GPa": null, "density_g_per_cm3": 7.54}, "structure": {"cell": {"a": 12.717, "c": 3.997}, "sites": [["Ba", "2a", 0, 0, 0], ["Ba", "4g", 0.1702, 0.6702, 0], ["Zr", "2c", 0, 0.5, 0.5], ["Ta", "8j", 0.0747, 0.2135, 0.5], ["O", "2d", 0, 0.5, 0], ["O", "4h", 0.2832, 0.7832, 0.5], ["O", "8i", 0.0822, 0.2044, 0], ["O", "8j", 0.0105, 0.6646, 0.5], ["O", "8j", 0.0659, 0.8617, 0.5]], "relaxed_in": "r²SCAN", "starting_structure": "a calculated one from the Materials Project"}, "ground_state": {"method": "r²SCAN", "program": "dft", "energy_above_hull_meV_per_atom": 21, "magnetic_order": "none"}, "notes_on_the_results": {"notes": ["A strain of about 1% moves atoms by up to 0.19 Å, too far for the stresses to be taken as linear in it, so there are no reliable elastic constants. The crystal is very soft along that motion, or unstable. Atoms of the site O1, counting that element's sites in the structure's order, move furthest, one of them roughly along [1−10], under the strain ε₂ = +1%, ε₅ = −1.5% (x along a and y in the plane of a and b).", "A linear fit to the stresses all the same gives, in GPa, C₁₁ = 304, C₁₂ = 87.0, C₁₃ = 104, C₃₃ = 334, C₄₄ = 73.3, C₆₆ = 102 (atoms relaxed under strains of about 1%, x along a and y in the plane of a and b). Hill's mean of those gives a bulk modulus of 170 GPa and a shear modulus of 91.3 GPa. These numbers may be far off, and don't count as results.", "The remaining notes are on the crystal's structure and ground state.", "The crystal's relaxation began in space group P4bm with 46 atoms in the primitive cell, and ended within 0.03 Å of the higher symmetry of space group P4/mbm."]}, "run_times": {"this_property": ["r²SCAN relaxation in a fixed cell for the elastic constants, 4 runs (46 atoms, 32 k-points): from 3.2 min (6 steps) to 21 min (13 steps) on 4 vCPUs, summing to 32 min."]}}